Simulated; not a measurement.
{"formula": "SrCaSe2", "space_group": "P4/mmm", "property": "spin–orbit splittings at the band edges", "method": {"name": "r²SCAN with spin–orbit coupling", "program": "dft", "known_error": "In our tests on 11 semiconductors with no atom heavier than tellurium, r²SCAN's split-off energies were typically 5% under the measured ones (in Carrier and Wei, arXiv:cond-mat/0403409), while its gaps are usually too narrow, and its spin splittings have had only one test against measurement (Sakano et al., arXiv:1205.3005)."}, "notes": ["The bands, and so the gap, were made self-consistent with spin–orbit coupling, with no atom moved.", "The crystal has an inversion, which with time reversal keeps every level twofold, so no band's spins are split.", "The remaining notes are on the crystal's structure and ground state.", "The gap in r²SCAN+rVV10 is typically 20 to 30% too narrow, by our tests."], "caution": "The crystal's structure or ground state is in some doubt; see the notes after the results.", "structure": {"cell": {"a": 4.307, "c": 6.087}, "sites": [["Sr", "1a", 0, 0, 0], ["Ca", "1d", 0.5, 0.5, 0.5], ["Se", "1b", 0, 0, 0.5], ["Se", "1c", 0.5, 0.5, 0]], "relaxed_in": "r²SCAN+rVV10", "starting_structure": "a calculated one from the Alexandria database"}, "values": {"r²SCAN_gap_without_the_coupling_eV": 2.56, "r²SCAN_gap_with_the_coupling_eV": 2.42, "valence_top_at": "Γ", "conduction_bottom_at": "M", "valence_split_off_energy_eV": 0.4, "valence_spin_splitting_meV": 0, "valence_spin_splitting_coefficient_α_eV_Å": 0, "conduction_spin_splitting_meV": 0, "conduction_spin_splitting_coefficient_α_eV_Å": 0}, "ground_state": {"method": "r²SCAN+rVV10", "program": "dft", "energy_above_hull_meV_per_atom": 28, "magnetic_order": "none"}, "notes_on_the_results": {"notes": ["Without the coupling, the valence edge at Γ has three levels within 2.7 meV. With it, the second pair of levels there lies 5.3 meV lower than the first, and the third 403 meV lower. That fits one threefold level which the crystal field has split, with a split-off energy of 400 meV, though the levels' orbitals weren't examined.", "Without the coupling, the conduction edge isn't a threefold level that lies clear of the other bands, so it gets no split-off energy.", "The remaining notes are on the crystal's structure and ground state.", "Another structure of this formula, one from Alexandria in space group R-3m, lies 18 meV per atom below the crystal."]}, "run_times": {"this_property": ["r²SCAN single point, 2 runs (4 atoms): 4 s (96 k-points) and 6 s (360 k-points) on 4 vCPUs (AMD EPYC).", "r²SCAN single point with band energies, 2 runs (4 atoms, 96 k-points): 6 s (bands at 13 k-points) and 8 s (bands at 78 k-points) on 4 vCPUs (AMD EPYC).", "r²SCAN+SOC single point with band energies (4 atoms, 96 k-points, with a search for the band edges over many further k-points): 6 s on 16 vCPUs (AMD EPYC).", "Together these used 3.2 vCPU-minutes."]}}